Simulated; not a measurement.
{"material": "amorphous SiO₂/largely crystalline HfO₂ with an oxide layer of 75% Ra and 25% Y", "family": "dipole layers between amorphous silica and largely crystalline hafnia", "design": {"dopant": "Ra", "codopant": "Y", "share": 25}, "added_cations_1e14_per_cm2": {"Ra": 5.44, "Y": 1.81}, "method": "Learned potentials made this structure. NEP89 quenched the two films, and PET-MAD relaxed them, and then, with every mass set to 25 u, melted the middle of the stack at 5000 K, held it at 3200 K for 4.5 ps, cooled it to 1400 K in 9 ps and then to 100 K, and relaxed it. r²SCAN at 500 eV (PAW, Γ point, dipole correction) then relaxed it for up to 12 steps, towards 0.12 eV/Å. Atoms tagged 0 stayed where the potentials put them, and those tagged 2 moved as one body. The undoped stacks' and crystalline oxides' values were calculated beforehand in the DFT code, with the same PAW files. A threshold shift is the vacuum step of a blank, which is the same stack with a layer of HfO₂, less this stack's.", "check_against_measurements": "This method missed its check: for six elements, differences between mean shifts were 0.32 V off, where 0.25 was allowed and predicting no change gives 0.44. That supports a large change's direction, and not its size. The other quantities are unchecked. No measured shift was compared for Ra. Measured with Y alone, in other stacks: −0.14 V for 0.1 nm of its oxide, and −0.22 V for 0.7 nm (Zheng et al., IEEE Transactions on Electron Devices, 2022).", "limits": "There is no silicon channel, gate metal or fixed charge, and the layer was put at the interface by hand. The potentials have no explicit long-range electrostatics. PET-MAD's energies favour large dipoles more than r²SCAN's do, so it probably exaggerates differences between layers. The slab's free faces can set its gap. The melt's height is fixed by an assumed volume for each oxide, which the added thickness mostly repeats.", "note": "This is one small glass. Its step scatters from glass to glass by 0.6 to 1.2 V, depending on the layer, so only the mean of many is a prediction. A state's shares are as the DFT code divides it among the atoms, and another division would give other shares.", "zero_of_the_shifts": "The blank only adds HfO₂ to HfO₂, which should shift nothing, yet its vacuum step lies 0.26 ± 0.05 V from that of the stack with no layer, for an unknown cause. So the zero of these shifts is unsure by about that much, and those from the blank were mostly more negative than the measured ones.", "threshold_shift_of_all_cells_V": {"mean": -0.952, "standard_error": 0.089, "cells": 128, "mean_from_the_stack_with_no_layer": -0.687}, "r2SCAN": {"vacuum_step_hafnia_less_silica_eV": -1.136, "slab_gap_eV": 3.865, "highest_filled_state_shares": {"O": 0.88, "Si": 0.0, "Hf": 0.01, "Ra": 0.09, "Y": 0.01}, "lowest_empty_state_shares": {"O": 0.49, "Si": 0.01, "Hf": 0.44, "Ra": 0.04, "Y": 0.01}, "threshold_shift_V": -0.544, "largest_force_left_eV_per_angstrom": 0.117, "dopants": {"Ra": {"effective_coordination_number": 5.47, "oxygen_bond_angstrom": 2.791, "share_of_its_oxygens_on_Si": 0.45, "share_of_its_oxygens_on_Hf": 0.59}, "Y": {"effective_coordination_number": 5.27, "oxygen_bond_angstrom": 2.244, "share_of_its_oxygens_on_Si": 0.45, "share_of_its_oxygens_on_Hf": 0.55}}, "Si_O_Si_bridges": 43, "oxygens_on_one_Si": 10, "O_O_bonds": 0}, "structure_from_the_learned_potentials": {"cell_angstrom": [10.5, 10.5, 30.0], "elements": "O O Si O O Si O Si Si O O O Si O O O O O O O O O O Si O O O O O Si Si O Si Si O O O O Si O O O O Si Si O Si Si Si O O Si Si O Si O O O Si O O O Si O Si O O Si O O O Si O O Hf O O O Hf O Hf O O O O O O Hf O O Hf O O O O O Hf O Hf O Hf O Hf O Hf Hf O Hf Hf Hf O Hf O O Hf O O Hf O Hf O Hf O O O O O O O O Hf Hf O Hf O O O O Hf O Hf O O O O Ra Ra Y O O Ra Ra Ra Ra O O O O Y O O", "tags": "10111001000001111011110001100110010111100010001010000010110100100001101012122121121112211211112112221122221222212121212211221221111211122221121211111111111111111", "positions_angstrom": [[6.75, 8.157, 11.38], [4.267, 9.809, 8.782], [1.528, 2.299, 10.262], [2.566, 9.893, 14.692], [0.069, 1.53, 10.518], [1.011, 0.326, 6.735], [6.202, 9.382, 6.862], [8.957, 1.228, 10.479], [4.406, 6.244, 7.204], [1.91, 1.123, 5.634], [3.037, 5.492, 7.595], [6.726, 3.792, 5.174], [10.164, 8.204, 6.622], [4.137, 7.232, 10.657], [10.492, 0.017, 15.456], [6.911, 4.792, 14.594], [8.353, 4.584, 11.606], [7.624, 4.59, 7.592], [2.287, 9.028, 10.361], [2.08, 6.929, 12.192], [2.502, 2.607, 14.195], [2.646, 1.124, 10.032], [8.337, 10.475, 7.853], [10.288, 6.881, 9.164], [7.386, 8.302, 8.901], [1.674, 3.595, 9.276], [8.592, 10.093, 10.596], [5.408, 3.419, 7.456], [9.9, 5.67, 8.158], [5.785, 4.701, 13.44], [5.274, 7.462, 11.855], [10.489, 1.35, 7.441], [3.357, 1.663, 6.16], [2.471, 7.434, 10.737], [8.288, 2.269, 6.521], [1.285, 6.653, 9.826], [6.094, 3.409, 12.482], [1.968, 5.394, 14.671], [8.003, 8.529, 10.374], [9.252, 4.658, 5.67], [2.946, 2.609, 7.442], [0.332, 9.541, 6.009], [4.604, 8.351, 13.038], [2.288, 4.052, 7.77], [7.985, 3.82, 6.202], [8.599, 2.178, 9.156], [7.273, 3.503, 11.301], [4.647, 9.438, 7.241], [2.766, 10.168, 9.31], [0.233, 6.815, 5.988], [1.908, 10.267, 7.96], [6.268, 4.406, 8.446], [8.918, 1.454, 7.759], [4.84, 5.424, 5.838], [1.234, 2.35, 13.144], [10.433, 8.205, 8.237], [2.783, 3.85, 16.42], [6.434, 3.756, 9.911], [7.622, 9.087, 7.516], [9.246, 7.392, 10.391], [4.16, 0.255, 6.388], [5.475, 5.844, 8.412], [0.962, 9.992, 14.286], [4.175, 7.852, 6.994], [10.364, 5.351, 6.626], [8.543, 8.26, 6.463], [1.026, 4.237, 6.769], [2.916, 4.08, 14.818], [0.009, 3.233, 13.599], [4.233, 2.712, 5.244], [7.933, 1.946, 11.534], [5.255, 3.833, 5.86], [8.266, 5.486, 19.487], [6.732, 0.82, 24.765], [6.902, 2.351, 20.79], [6.735, 4.319, 24.775], [1.481, 0.818, 24.766], [8.096, 0.572, 20.748], [2.776, 9.56, 24.397], [8.539, 2.845, 19.829], [6.818, 6.281, 20.616], [9.502, 2.568, 23.006], [4.259, 0.589, 17.491], [6.305, 1.005, 15.235], [6.023, 10.044, 18.977], [9.173, 7.82, 24.818], [6.78, 6.066, 22.814], [4.537, 4.215, 19.321], [3.166, 2.544, 19.139], [6.777, 9.57, 22.808], [1.779, 5.853, 20.701], [8.51, 0.667, 17.74], [0.31, 0.935, 21.162], [0.966, 7.73, 20.924], [6.781, 2.576, 22.812], [7.086, 6.934, 16.815], [1.964, 5.634, 17.009], [1.529, 6.064, 22.814], [2.779, 2.564, 24.399], [6.733, 7.821, 24.767], [6.834, 9.47, 20.708], [5.389, 6.07, 19.313], [8.028, 9.566, 24.392], [4.249, 9.562, 23.006], [0.115, 0.818, 23.292], [8.029, 2.566, 24.396], [4.369, 4.413, 14.193], [8.029, 6.067, 24.399], [2.777, 6.062, 24.401], [0.114, 7.817, 23.293], [3.922, 7.814, 24.824], [4.227, 0.707, 19.543], [3.927, 4.312, 24.826], [2.54, 7.363, 16.373], [5.363, 7.814, 23.296], [5.538, 0.782, 21.213], [4.251, 6.064, 23.013], [9.546, 1.028, 19.405], [1.48, 7.814, 24.769], [0.118, 4.317, 23.296], [5.334, 4.264, 17.39], [1.565, 9.7, 20.618], [9.173, 0.814, 24.817], [9.5, 9.568, 23.0], [0.376, 10.014, 19.001], [3.921, 0.809, 24.819], [1.531, 2.574, 22.812], [5.601, 7.887, 21.239], [3.055, 4.302, 20.993], [2.783, 0.888, 20.998], [6.923, 5.046, 16.6], [5.368, 4.316, 23.3], [8.447, 3.83, 17.079], [1.77, 2.61, 20.648], [7.943, 7.988, 20.074], [4.253, 2.566, 23.012], [1.527, 9.565, 22.81], [9.176, 4.315, 24.82], [5.362, 0.814, 23.294], [2.764, 5.668, 18.848], [9.522, 4.239, 18.741], [1.484, 4.316, 24.774], [0.434, 2.564, 18.953], [9.501, 6.067, 23.01], [0.953, 0.735, 13.14], [4.722, 8.094, 17.694], [1.9, 1.22, 16.94], [2.661, 7.66, 14.139], [0.591, 8.482, 13.848], [3.174, 9.419, 19.489], [8.68, 1.773, 14.722], [10.129, 5.815, 12.838], [9.287, 8.243, 17.626], [4.672, 0.592, 13.382], [1.886, 2.865, 11.744], [5.676, 6.015, 12.507], [0.386, 4.472, 20.848], [5.697, 2.391, 19.198], [6.36, 1.232, 17.334], [0.156, 5.654, 17.733], [5.901, 4.24, 21.046]]}, "structure_after_r2SCAN": {"cell_angstrom": [10.5, 10.5, 30.0], "elements": "O O Si O O Si O Si Si O O O Si O O O O O O O O O O Si O O O O O Si Si O Si Si O O O O Si O O O O Si Si O Si Si Si O O Si Si O Si O O O Si O O O Si O Si O O Si O O O Si O O Hf O O O Hf O Hf O O O O O O Hf O O Hf O O O O O Hf O Hf O Hf O Hf O Hf Hf O Hf Hf Hf O Hf O O Hf O O Hf O Hf O Hf O O O O O O O O Hf Hf O Hf O O O O Hf O Hf O O O O Ra Ra Y O O Ra Ra Ra Ra O O O O Y O O", "tags": "10111001000001111011110001100110010111100010001010000010110100100001101012122121121112211211112112221122221222212121212211221221111211122221121211111111111111111", "positions_angstrom": [[6.755, 8.3, 11.347], [4.267, 9.809, 8.782], [1.558, 2.344, 10.303], [2.687, 10.42, 14.688], [0.097, 1.593, 10.546], [1.011, 0.326, 6.735], [6.202, 9.382, 6.862], [8.979, 1.32, 10.52], [4.406, 6.244, 7.204], [1.91, 1.123, 5.634], [3.037, 5.492, 7.595], [6.726, 3.792, 5.174], [10.164, 8.204, 6.622], [4.095, 7.355, 10.658], [10.708, 0.345, 15.794], [7.039, 5.328, 14.594], [8.484, 4.822, 11.457], [7.624, 4.59, 7.592], [2.211, 9.095, 10.317], [2.026, 7.199, 12.255], [2.523, 3.071, 14.261], [2.664, 1.173, 10.005], [8.337, 10.475, 7.853], [10.288, 6.881, 9.164], [7.386, 8.302, 8.901], [1.692, 3.615, 9.271], [8.589, 10.182, 10.593], [5.408, 3.419, 7.456], [9.9, 5.67, 8.158], [5.899, 5.025, 13.48], [5.246, 7.709, 11.821], [10.489, 1.35, 7.441], [3.357, 1.663, 6.16], [2.427, 7.529, 10.763], [8.288, 2.269, 6.521], [1.278, 6.678, 9.854], [6.287, 3.724, 12.56], [2.192, 5.889, 14.718], [8.018, 8.609, 10.358], [9.252, 4.658, 5.67], [2.946, 2.609, 7.442], [0.332, 9.541, 6.009], [4.608, 8.727, 12.897], [2.288, 4.052, 7.77], [7.985, 3.82, 6.202], [8.599, 2.178, 9.156], [7.406, 3.709, 11.314], [4.647, 9.438, 7.241], [2.766, 10.212, 9.309], [0.233, 6.815, 5.988], [1.908, 10.267, 7.96], [6.268, 4.406, 8.446], [8.918, 1.454, 7.759], [4.84, 5.424, 5.838], [1.271, 2.776, 13.207], [10.433, 8.205, 8.237], [2.942, 4.33, 16.482], [6.48, 3.816, 9.932], [7.622, 9.087, 7.516], [9.264, 7.48, 10.379], [4.16, 0.255, 6.388], [5.475, 5.844, 8.412], [1.055, 10.445, 14.484], [4.175, 7.852, 6.994], [10.364, 5.351, 6.626], [8.543, 8.26, 6.463], [1.026, 4.237, 6.769], [3.036, 4.52, 14.871], [0.119, 3.802, 13.521], [4.233, 2.712, 5.244], [8.023, 2.134, 11.564], [5.255, 3.833, 5.86], [8.68, 6.381, 19.58], [7.149, 1.691, 24.897], [7.237, 3.226, 20.887], [7.152, 5.19, 24.907], [1.898, 1.689, 24.898], [8.433, 1.435, 20.886], [3.194, 10.431, 24.528], [8.886, 3.716, 19.968], [7.219, 7.146, 20.732], [9.92, 3.438, 23.138], [4.553, 1.388, 17.636], [6.609, 1.567, 15.37], [6.321, 10.857, 19.116], [9.591, 8.69, 24.95], [7.198, 6.937, 22.945], [4.862, 5.085, 19.458], [3.506, 3.397, 19.282], [7.194, 10.44, 22.94], [2.147, 6.701, 20.835], [8.812, 1.494, 17.908], [0.662, 1.819, 21.297], [1.324, 8.581, 21.115], [7.198, 3.447, 22.943], [7.392, 7.639, 16.744], [2.36, 6.208, 17.073], [1.946, 6.935, 22.945], [3.196, 3.434, 24.531], [7.15, 8.692, 24.899], [7.185, 10.327, 20.819], [5.774, 6.915, 19.474], [8.446, 10.437, 24.524], [4.666, 10.433, 23.138], [0.532, 1.688, 23.424], [8.447, 3.436, 24.528], [4.541, 4.618, 14.276], [8.446, 6.937, 24.53], [3.195, 6.932, 24.533], [0.531, 8.687, 23.424], [4.34, 8.684, 24.955], [4.548, 1.542, 19.661], [4.344, 5.183, 24.957], [2.991, 7.864, 16.333], [5.78, 8.685, 23.428], [5.882, 1.663, 21.334], [4.669, 6.935, 23.145], [9.874, 1.871, 19.542], [1.898, 8.684, 24.9], [0.535, 5.188, 23.428], [5.399, 5.302, 17.454], [1.89, 10.541, 20.739], [9.591, 1.685, 24.949], [9.918, 10.439, 23.132], [0.674, 10.824, 19.162], [4.339, 1.679, 24.951], [1.949, 3.444, 22.944], [5.987, 8.744, 21.382], [3.437, 5.17, 21.134], [3.112, 1.736, 21.113], [7.069, 5.788, 16.572], [5.785, 5.187, 23.432], [8.593, 4.624, 17.184], [2.102, 3.468, 20.746], [8.306, 8.864, 20.205], [4.671, 3.437, 23.144], [1.944, 10.435, 22.941], [9.594, 5.186, 24.951], [5.78, 1.685, 23.425], [3.07, 6.463, 18.958], [9.788, 5.058, 18.742], [1.902, 5.187, 24.906], [0.745, 3.413, 19.041], [9.919, 6.937, 23.141], [0.773, 1.233, 13.432], [4.989, 8.84, 17.81], [2.134, 1.806, 17.066], [2.753, 8.14, 14.113], [0.689, 8.964, 13.962], [3.482, 10.252, 19.618], [9.014, 2.351, 15.029], [10.03, 6.307, 12.965], [9.599, 8.978, 17.71], [4.888, 1.132, 13.558], [1.972, 2.93, 11.754], [5.619, 6.293, 12.536], [0.788, 5.312, 21.034], [6.063, 3.282, 19.255], [6.64, 1.921, 17.438], [0.509, 6.349, 17.689], [6.274, 5.094, 21.193]]}, "run_times": ["melt and quench of 2 cells with the learned potential PET-MAD, 64 runs (161 atoms): 4,298 to 8,013 s each on 4 vCPUs (AMD EPYC).", "r²SCAN relaxation, 128 runs (161 atoms): 317 to 2,439 s each on 16 vCPUs (AMD EPYC, Intel Xeon).", "HSE06 single point, 4 runs (161 atoms): 705 to 939 s each on 16 vCPUs (AMD EPYC, Intel Xeon)."]}